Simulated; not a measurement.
{"property": "capture of carriers at a defect's level", "host": "monoclinic HfO₂", "formula": "HfO2", "space_group": "P2_1/c", "defect": "La on a site of Hf next to Nb on a site of Hf", "symbol": "La_Hf–Nb_Hf", "level": "(-1/-2)", "series": ["Capture at the levels of La_Hf–Nb_Hf in monoclinic HfO₂", "Capture at the (-1/-2) level of La_Hf in monoclinic HfO₂, alone and with a neighbouring defect", "Capture at the (-1/-2) level of Nb_Hf in monoclinic HfO₂, alone and with a neighbouring defect"], "method": "Every value is calculated by DFT, and not measured, in our plane-wave PAW DFT code. Each is under its method's name: the screened hybrid HSE06; DD-r²SCAN, which is r²SCAN with a share of 1/ε∞ = 0.22 of unscreened exact exchange; the middle-range hybrid HISS; or plain r²SCAN, whose gap is too narrow. The cell has 144 sites, on r²SCAN's lattice, with one mean-value k-point and smooth cutoffs centred on 510 eV (HSE06 and HISS) and 540 eV (DD-r²SCAN and r²SCAN). Each charge's start came from a search of many sites, shapes and spins in r²SCAN and HSE06, on an earlier build. HSE06 relaxed those starts. To find two states that a downhill path joins, one charge's structure is then given the other charge and relaxed. Each method relaxed both states at those spins, and followed each along the line through the minima, with closed shells kept unpolarised. Lower electronic states were searched for at both minima's structures, and not at the other points. The points take a looser SCF tolerance than the default, which moved a test's energy by under 0.2 meV. Where the carrier leaves its orbital on the defect, the difference of the two curves is extended as a straight line. Levels have Kumagai and Oba's correction (Phys. Rev. B 89, 195205), and count from that method's own band edges. The ions beyond the cell are added, as a second vibration that a point charge displaces, to the relaxation energies, Huang–Rhys factors, light, barriers and cross-sections. Cross-sections follow Alkauskas, Yan and Van de Walle (Phys. Rev. B 90, 075202), on each method's anharmonic curves. All take HSE06's electron–phonon coupling with the bands within 26 meV of the edge, uncorrected for the cell's charge, and a point charge's Sommerfeld factor at HSE06's harmonic mean mass. That analysis is by our own code. There is no spin–orbit coupling, dispersion term, vibrational entropy or narrowing of the gap by vibrations.", "lab_check": {"result": "This kind missed most of the marks that were set before it was compared with measurements. Only its levels passed. The figures are HSE06's, mostly for Si, Ge and GaN, and no gate oxide or silicon nitride was checked.", "levels": "Passed in HSE06 and DD-r²SCAN, and missed in the other two. 55 of 57 were found, and missed by 0.13 eV on average (10% of the gap), and by up to 0.67. DD-r²SCAN's missed by 0.13, HISS's by 0.18 and r²SCAN's by 0.28. Differences within a host missed by 0.14 eV, which is 90% of their mean size, though those over 0.2 eV had the right sign in 93% of pairs. The only three in oxides (Ga₂O₃ and ZnO) were all about 0.4 eV too shallow (34 to 71% of their depth). HSE06's gaps of GaN and AlN are 8% too narrow, and the other hybrids' 5 to 16% too wide. Oxides' gaps may be further off.", "relaxation_energies": "Missed. 20 were too large by 0.17 eV on average (53% of the measured mean), as an offset and not a factor, and the other hybrids' were larger still. In GaN about 0.07 eV of that comes from how the measured ones are defined. Changes within a host were good to 28%, and those over 0.1 eV had the right sign in 96% of pairs. Ten phonon energies were 37% too low, largely as they leave out the ions beyond the cell.", "light": "Missed. All 16 energies were too low, by 0.45 eV on average (17%; DD-r²SCAN's missed by 12% and HISS's by 11%) and by up to 1.3 in ZnO, though changes over 0.2 eV within a host all had the right sign. Ten widths in GaN were within 11% on average, but their order was unreliable.", "cross_sections": "Missed badly. 30 of 44 got a value. The 16 that release under three times their relaxation energy were off by a median factor of 10, and by up to 10⁵. The other 14 were off by a median factor of about 6,000, and by up to 10¹⁰ or more, nearly all too low, as were all 7 at attractive centres.", "barriers": "Missed. The cross-sections' own had a value for only 11, which missed by 0.02 eV on average, or as much as their size. Of the 16 classical barriers on the curves, 8 were under 0.1 eV, and the rest were 0.12 to 2.3 eV. So a high barrier or a small cross-section here doesn't show that the real capture is slow."}, "known_error": "A random sample, of 69 levels of 25 defects, was repeated in HSE06 in a cell about twice as large, at one k-point. In gaps over 2 eV the levels moved by 0.3% of the gap on average, the relaxation energies by 1.5% of their mean and the barriers by 5% of theirs. In narrower gaps those were 1.3%, 7% and 27%, the last mostly in a few cases. Cross-sections typically moved under twofold, but at worst by over 10⁵ (in Ge). By the later, fuller set of those repeats, about one in nine distances between the minima, and one in seven Huang–Rhys factors, moved by 10% or more. Searching 26 crossings in all coordinates changed their barriers by about 20% of their mean, and lowered 5 by over 0.1 eV. In a small cell, VASP's HSE06 repeated 172 sums of the two relaxation energies to 0.3% of their mean in the wider gaps, and to 0.5% in the narrower. In one more it ended in another electronic state, and was 55% higher. A barrier that rests on an extended curve is rough. Searching 61 defects again, with three times the random moves, found a lower state at 7 of their 183 stable charges (4%).", "definitions": "Q is the mass-weighted distance along the straight line from the higher charge's minimum (x = 0) to the lower's (x = 1). A charge's relaxation energy is its energy at the other's structure above its own minimum. Its phonon energy is from the cell's curvature along Q about that minimum, and its Huang–Rhys factor counts the phonons in its relaxation. A barrier on the curves is the least classical energy at which the two states meet, with the carrier at its band's edge. Tunnelling or a crossing off the line can make a real activation energy far lower, and a repulsive centre's field adds to it. Marcus's is (released − λ)²/4λ, for the mean relaxation energy λ, where the two are within twofold. A capture is inverted if it releases more than the final charge's relaxation energy. Light's energies are vertical ones, between the level and that band's edge. They're given where they lie in the gap and both charges keep the carrier on the defect, and don't show that it glows. A width is at half height, for a Gaussian. It takes one vibration along the line for all those in the cell, and so is narrower than they would give wherever soft and stiff ones both take part. A cross-section is for direct capture by many phonons alone, into one final structure, and is the coefficient over √(3kT/m), with the density-of-states mass. It leaves out capture through excited or hydrogen-like states, other vibrations, Auger capture and light, so a real one can be far larger. The carrier is taken to be in its band, though many oxides trap holes by themselves. A host's atom between the sites, with an empty site beside it, has sometimes just swung aside by about 1 Å, with its bonds whole. A small v is a vacancy.", "notes_with_values_in_HSE06_unless_they_name_another_method": ["In this host HSE06 traps a hole with no defect, about 0.11 eV from its band's edge. So a defect binds one only by as much as its level is deeper than that.", "Some of these results are doubtful; see the notes after them."], "band_gap_eV": {"HSE06": 5.72, "DD-r²SCAN": 6.58, "HISS": 6.58, "r²SCAN": 4.59}, "level_above_valence_band_eV": {"HSE06": 4.78, "DD-r²SCAN": 5.13, "HISS": 5.32, "r²SCAN": 3.99}, "distance_between_the_minima_u½Å": {"HSE06": 1.47, "DD-r²SCAN": 1.48, "HISS": 1.44, "r²SCAN": 1.45}, "longest_move_of_an_atom_Å": {"HSE06": 0.1, "DD-r²SCAN": 0.12, "HISS": 0.12, "r²SCAN": 0.09}, "part_of_each_relaxation_energy_from_ions_beyond_the_cell_eV": 0.28, "states": [{"charge": -1, "net_spin_μB": 1, "structure_in_HSE06": "One La lies on a 7-fold site of Hf, with 7 O at 2.25 to 2.44 Å. One Nb lies on a 7-fold site of Hf, with 7 O at 1.97 to 2.27 Å. Those two atoms are 3.34 Å apart.", "relaxation_energy_eV": {"HSE06": 0.9, "DD-r²SCAN": 0.95, "HISS": 0.99, "r²SCAN": 0.81}, "phonon_energy_meV": {"HSE06": 50, "DD-r²SCAN": 51, "HISS": 54, "r²SCAN": 46}, "Huang_Rhys_factor": {"HSE06": 16.0, "DD-r²SCAN": 16.0, "HISS": 16.0, "r²SCAN": 15.0}}, {"charge": -2, "net_spin_μB": 2, "structure_in_HSE06": "One La lies on a 7-fold site of Hf, with 7 O at 2.23 to 2.46 Å. One Nb lies on a 7-fold site of Hf, with 7 O at 2.05 to 2.29 Å. Those two atoms are 3.35 Å apart.", "relaxation_energy_eV": {"HSE06": 0.86, "DD-r²SCAN": 0.92, "HISS": 0.97, "r²SCAN": 0.74}, "phonon_energy_meV": {"HSE06": 47, "DD-r²SCAN": 49, "HISS": 52, "r²SCAN": 44}, "Huang_Rhys_factor": {"HSE06": 16.0, "DD-r²SCAN": 16.0, "HISS": 17.0, "r²SCAN": 14.0}}], "electron_capture": {"reaction": "La_Hf–Nb_Hf(-1) + e⁻ → La_Hf–Nb_Hf(-2)", "centre": "repulsive", "energy_released_eV": {"HSE06": 0.94, "DD-r²SCAN": 1.45, "HISS": 1.26, "r²SCAN": 0.59}, "barrier_on_the_curves_eV": {"HSE06": 0.0, "DD-r²SCAN": 0.08, "HISS": 0.02, "r²SCAN": 0.01}, "Marcus's_barrier_eV": {"HSE06": 0.0, "DD-r²SCAN": 0.07, "HISS": 0.02, "r²SCAN": 0.01}, "emitted_light_eV": {"HSE06": 0.08, "DD-r²SCAN": 0.53, "HISS": 0.29}, "absorbed_light_that_frees_the_carrier_eV": {"HSE06": 1.84, "DD-r²SCAN": 2.39, "HISS": 2.25, "r²SCAN": 1.4}, "direct_multiphonon_cross_section_at_300_K_cm²": {"HSE06": 2e-17, "DD-r²SCAN": 3.7e-18, "HISS": 1.2e-17, "r²SCAN": 1.6e-17}, "its_range_among_the_hybrids_in_decades": 0.7, "in_HSE06": {"coupling_eV_per_u½Å": 0.019, "coupling_taken_at": "La_Hf–Nb_Hf(-2)", "Sommerfeld_factor_at_300_K": 0.009, "coefficient_at_300_K_cm³_per_s": 1.9e-10, "cross_section_cm²": {"150 K": 5.4e-18, "450 K": 3.4e-17}, "its_activation_energy_near_300_K_eV": 0.04}}, "hole_capture": {"reaction": "La_Hf–Nb_Hf(-2) + h⁺ → La_Hf–Nb_Hf(-1)", "centre": "attractive", "energy_released_eV": {"HSE06": 4.78, "DD-r²SCAN": 5.13, "HISS": 5.32, "r²SCAN": 3.99}, "barrier_rests_on_an_extended_curve_in": "HSE06, DD-r²SCAN, HISS and r²SCAN", "barrier_on_the_curves_eV": {"HSE06": "over 2.5", "DD-r²SCAN": "over 2.5", "HISS": "over 2.5", "r²SCAN": "over 2.5"}, "Marcus's_barrier_eV": {"HSE06": "over 2.5", "DD-r²SCAN": "over 2.5", "HISS": "over 2.5", "r²SCAN": "over 2.5"}, "emitted_light_eV": {"HSE06": 3.88, "DD-r²SCAN": 4.19, "HISS": 4.33, "r²SCAN": 3.18}, "its_width_at_0_K_eV": {"HSE06": 0.54, "DD-r²SCAN": 0.56, "HISS": 0.58, "r²SCAN": 0.52}, "absorbed_light_that_frees_the_carrier_eV": {"HSE06": 5.64, "DD-r²SCAN": 6.05, "HISS": 6.29}, "doubts_on_the_cross_section": "In HSE06 the capture releases over three times its relaxation energy, where one vibration gives far too little, and other routes usually take over. The coupling along the line is very weak, as it is where symmetry forbids it, so other vibrations, or a band just past the edge, may carry the capture. An attractive centre often captures much faster through its hydrogen-like states.", "direct_multiphonon_cross_section_at_300_K_cm²": {"HSE06": "under 1e-24", "DD-r²SCAN": "under 1e-24", "HISS": "under 1e-24", "r²SCAN": "under 1e-24"}, "in_HSE06": {"coupling_eV_per_u½Å": 0.0016, "coupling_taken_at": "La_Hf–Nb_Hf(-1)", "Sommerfeld_factor_at_300_K": 30.0}}, "agreement_between_methods": {"the_level_lies": {"in the gap's upper half": "HSE06, DD-r²SCAN, HISS and r²SCAN"}, "the_lower_barrier_on_the_curves_is": {"the electron's": "HSE06, DD-r²SCAN, HISS and r²SCAN"}, "the_electron's_capture_is": {"inverted": "HSE06, DD-r²SCAN and HISS", "not inverted": "r²SCAN"}, "the_hole's_capture_is": {"inverted": "HSE06, DD-r²SCAN, HISS and r²SCAN"}, "range_of_λ_among_the_hybrids_as_percent_of_its_mean": 11}, "atoms_in_HSE06": {"orbital_that_takes_the_carrier": "By Löwdin's projections at x = 0.5 and one k-point, which can make like atoms differ, it has 72% on Nb1 (mostly d), and 1% on the half of the atoms that is furthest from the defect.", "bonds_and_near_distances_that_change_most_Å_from_-1_to_-2": ["O3–Nb1 2.035 → 2.149", "O2–Nb1 2.018 → 2.097", "O1–Nb1 1.970 → 2.049", "Hf1–O3 2.076 → 2.007", "Hf2–O4 2.232 → 2.168", "O4–Nb1 2.143 → 2.206"], "columns": "atom | place at x = 0, in Å from the defect's middle | move to x = 1, in Å | moments at x = 0 and 1, in μB | Bader charges likewise", "nearest_atoms": ["La1 | 1.23 -0.18 1.12 | -0.01 0.00 -0.03 | 0.01 0.02 | 2.18 2.17", "Nb1 | -1.23 0.18 -1.12 | -0.06 -0.02 0.01 | 0.76 1.45 | 2.55 2.13", "O1 | -0.78 0.77 0.71 | 0.05 0.08 0.03 | 0.01 0.03 | -1.31 -1.33", "O2 | 0.44 -0.94 -1.01 | 0.02 -0.04 0.01 | 0.03 0.03 | -1.31 -1.33", "O3 | -0.01 1.67 -1.80 | 0.03 0.05 -0.01 | 0.03 0.05 | -1.33 -1.35", "O4 | -1.83 -1.31 -2.53 | -0.02 -0.06 -0.06 | 0.02 0.04 | -1.39 -1.40", "O5 | -2.30 1.19 -2.72 | -0.06 0.03 -0.03 | 0.02 0.04 | -1.39 -1.41", "O6 | 0.09 -1.99 1.84 | -0.01 0.01 0.01 | 0.00 0.00 | -1.35 -1.35", "O7 | -2.93 1.31 -0.13 | -0.05 0.03 0.05 | 0.02 0.03 | -1.38 -1.39", "O8 | -2.29 -1.41 0.09 | -0.02 -0.03 0.01 | 0.01 0.03 | -1.40 -1.40", "O9 | 2.07 1.34 2.64 | -0.01 0.00 -0.01 | 0.00 0.00 | -1.40 -1.40", "O10 | 2.94 -1.46 0.00 | 0.03 0.00 0.00 | 0.00 0.00 | -1.40 -1.41", "O11 | 2.50 1.41 -0.18 | 0.01 0.01 0.00 | 0.00 0.00 | -1.40 -1.40", "O12 | 2.49 -1.39 2.83 | 0.00 0.00 0.00 | 0.00 0.00 | -1.40 -1.41", "Hf1 | 1.73 2.77 -1.55 | -0.02 0.00 -0.01 | 0.01 0.02 | 2.76 2.74", "Hf2 | -0.74 -2.86 -3.70 | -0.01 0.01 -0.01 | 0.00 0.01 | 2.77 2.77"]}, "curves_in_HSE06": {"columns": "x | Q in u½Å | the cell's energy in eV above its own minimum, of La_Hf–Nb_Hf(-1) | of La_Hf–Nb_Hf(-2). Brackets mark a point that the curve leaves out, as one charge's electrons are changing their state there or before it, and a dash one that wasn't obtained.", "points": ["-1.97 | -2.90 | 2.584 | –", "-1.45 | -2.14 | 1.403 | –", "-0.96 | -1.41 | 0.606 | (1.831)", "-0.47 | -0.69 | 0.144 | 1.205", "0.00 | 0.00 | 0.000 | 0.574", "0.25 | 0.37 | 0.040 | 0.325", "0.50 | 0.74 | 0.157 | 0.145", "0.75 | 1.10 | 0.350 | 0.036", "1.00 | 1.47 | 0.617 | 0.000", "1.49 | 2.20 | 1.349 | 0.140", "2.02 | 2.97 | 2.424 | 0.598", "2.56 | 3.77 | (3.821) | 1.397", "3.13 | 4.61 | – | 2.596"]}, "host_crystal": {"primitive_cell_Å": ["5.1136 0.0000 -0.0068", "0.0000 5.1816 0.0000", "-0.8647 0.0000 5.2237"], "supercell_matrix": [[-1, 2, -1], [1, 2, 1], [2, -1, -1]], "nearest_image_Å": 12.4, "means_over_directions_in_r²SCAN": {"optical_permittivity": 4.55, "static_permittivity": 17.6, "mean_longitudinal_optical_phonon_meV": 83}, "masses_of_one_band_and_valley_in_HSE06": {"electron": {"density_of_states": 1.6, "harmonic_mean": 1.3}, "hole": {"density_of_states": 3.1, "harmonic_mean": 2.7}}}, "notes_on_the_results": {"notes_with_values_in_HSE06_unless_they_name_another_method": ["In the search for starts this pair at -2 lay above its separated parts at every Fermi level, so there it isn't bound, and would last only while they can't move."]}, "run_times": ["HSE06 relaxation and search for lower electronic states in our DFT code, 3 runs (144 atoms): 44 to 46 s each on one H100.", "HSE06 in our DFT code: both charges' relaxations, the points of both curves, and the searches for lower electronic states (144 atoms): 381 s on one H100.", "HSE06 relaxation of the perfect supercell, and band edges in the primitive cell, in our DFT code (144 atoms): 19 s on one H200.", "HSE06 electron–phonon couplings with the band edges in our DFT code (144 atoms): 218 s on one H100.", "DD-r²SCAN in our DFT code: both charges' relaxations, the points of both curves, and the searches for lower electronic states (144 atoms): 456 s on one H100.", "DD-r²SCAN relaxation of the perfect supercell, and band edges in the primitive cell, in our DFT code (144 atoms): 17 s on one H200.", "HISS in our DFT code: both charges' relaxations, the points of both curves, and the searches for lower electronic states (144 atoms): 532 s on one H100.", "HISS relaxation of the perfect supercell, and band edges in the primitive cell, in our DFT code (144 atoms): 49 s on one H200.", "r²SCAN in our DFT code: both charges' relaxations, the points of both curves, and the searches for lower electronic states (144 atoms): 1,670 s on 32 vCPUs (AMD EPYC 9755).", "r²SCAN relaxation of the perfect supercell, and band edges in the primitive cell, in our DFT code (144 atoms): 20 s on 32 vCPUs (AMD EPYC)."]}